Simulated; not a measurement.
{"formula": "Zr3TiO8", "space_group": "I-42m", "property": "Seebeck coefficient against doping and temperature", "of": {"carriers": "holes"}, "method": {"name": "Boltzmann equation at a constant relaxation time, on HSE06's bands with spin–orbit coupling, as our own script fitted them to its levels and r²SCAN's", "program": "The DFT code and BoltzTraP2 26.3.1"}, "notes": ["BoltzTraP2 interpolated the bands from 137 k-points that symmetry leaves distinct, and misses further points near the edges by about 1 meV.", "Each mass is that of one parabolic band with as many holes and the same conductivity or Seebeck coefficient.", "The values without an axis are for grains of all orientations side by side.", "While one sign of carrier conducts, the coefficient depends on how the relaxation time changes with energy, and not on its length. The second set of values has scattering in proportion to the density of states, which in doped crystals missed measurements by more, nearly always falling short, and sometimes had the wrong sign.", "Doping only moves the Fermi level in the static crystal's bands, which is crude at 10²¹ per cm³. Phonon drag and polarons are left out, and whether the crystal can be so doped or so heated isn't calculated.", "The remaining notes are on the crystal's structure and ground state.", "In a wide-gap oxide of Ti, V, Nb, Ta, Mo or W, the gap in r²SCAN is typically 0 to 15% below the measured edge of absorption, by our tests."], "caution": "Some of these results are doubtful; see the notes after them.", "values": {"net_doping_per_cm3": [1e+18, 1e+19, 1e+20, 1e+21], "seebeck_coefficient_microvolt_per_K": {"300 K": [677, 480, 292, 148], "600 K": [804, 605, 408, 222], "900 K": [848, 649, 451, 256]}, "seebeck_coefficient_with_scattering_by_density_of_states_microvolt_per_K": {"300 K": [567, 370, 182, 58], "600 K": [699, 501, 306, 137], "900 K": [773, 574, 378, 192]}, "seebeck_coefficient_by_axis_microvolt_per_K": {"a": {"300 K": [658, 460, 272, 130], "600 K": [784, 586, 389, 205], "900 K": [833, 635, 437, 243]}, "c": {"300 K": [715, 518, 330, 173], "600 K": [828, 630, 433, 240], "900 K": [863, 664, 466, 268]}}, "conductivity_over_relaxation_time_1e18_per_ohm_m_s": {"300 K": [0.013, 0.13, 1.3, 11], "600 K": [0.011, 0.11, 1.1, 9.9], "900 K": [0.0087, 0.087, 0.87, 8.3]}, "conductivity_over_relaxation_time_by_axis_1e18_per_ohm_m_s": {"a": {"300 K": [0.013, 0.13, 1.3, 9.8], "600 K": [0.0089, 0.089, 0.88, 7.9], "900 K": [0.0067, 0.067, 0.67, 6.3]}, "c": {"300 K": [0.014, 0.14, 1.4, 15], "600 K": [0.014, 0.14, 1.4, 14], "900 K": [0.013, 0.13, 1.3, 12]}}, "fermi_level_below_the_valence_band_top_eV": {"300 K": [-0.13, -0.07, -0.01, 0.08], "600 K": [-0.34, -0.22, -0.1, 0.03], "900 K": [-0.57, -0.39, -0.21, -0.03]}, "conductivity_mass_in_electron_masses": {"300 K": [2.1, 2.1, 2.2, 2.5], "600 K": [2.7, 2.7, 2.7, 2.8], "900 K": [3.2, 3.2, 3.3, 3.4]}, "seebeck_mass_in_electron_masses": {"300 K": [4.1, 4.2, 4.4, 6.0], "600 K": [5.5, 5.5, 5.6, 5.8], "900 K": [5.2, 5.2, 5.2, 5.1]}, "highest_power_factor_over_relaxation_time_1e10_W_per_m_K2_s": {"300 K": 25, "600 K": 49, "900 K": 54}, "doping_at_that_power_factor_per_cm3": {"300 K": 1e+21, "600 K": 1e+21, "900 K": 1e+21}, "seebeck_coefficient_at_that_power_factor_microvolt_per_K": {"300 K": 148, "600 K": 222, "900 K": 256}, "gap_of_these_bands_eV": 5.13}, "structure": {"cell": {"a": 5.041, "c": 10.462}, "sites": [["Zr", "2a", 0, 0, 0], ["Zr", "4d", 0, 0.5, 0.25], ["Ti", "2b", 0, 0, 0.5], ["O", "8i", 0.2073, 0.2073, 0.1572], ["O", "8i", 0.2222, 0.2222, 0.4085]], "relaxed_in": "r²SCAN", "starting_structure": "a calculated one from the Materials Project"}, "ground_state": {"method": "r²SCAN", "program": "dft", "energy_above_hull_meV_per_atom": 22, "magnetic_order": "none"}, "notes_on_the_results": {"notes": ["The bands are r²SCAN's, corrected by a fit to HSE06's own levels at 44 k-points. Near the edges the fit misses a point that is left out of it by about 4 meV, on average.", "The bands have a gap of 5.13 eV, against a gap of 3.88 eV in r²SCAN with spin–orbit coupling.", "Within 0.3 eV of their top, the valence bands have maxima at the zone-boundary point k = (0, 0, 1) (one valley, shared by 2 bands) and at a point near k = (0.58, 0, 0.01) (4 valleys, 0.06 eV lower). Here k is in the reciprocal axes of the conventional cell. Valleys with a barrier of under 15 meV between them count as one.", "The highest power factor is sought among the dopings of 10¹⁷ to 10²¹ per cm³ that give the coefficient the carriers' own sign, and leave the Fermi level within 0.5 eV of the gap. At 300, 600 and 900 K it is still rising at one of those limits."], "on_the_method": {"known_error": "In our only tests with gaps over 1 eV in r²SCAN, on three oxides and TiCoSb, whose gaps reach 2.2 eV, it fell short of all 14 measured coefficients, typically by a third."}}, "run_times": {"this_property": ["r²SCAN+SOC single point with band energies, 3 runs (12 atoms, 75 k-points): from 10 s (bands at 14 k-points) to 29 s (bands at 137 k-points) on 16 vCPUs (AMD EPYC), summing to 50 s.", "r²SCAN+SOC single point with band energies (12 atoms, 75 k-points, bands at 8 k-points): 19 s on 4 vCPUs (AMD EPYC).", "Gaussian-process model of a hybrid's correction to the bands, 3 runs: 2 to 3 s each on 4 vCPUs (AMD EPYC), summing to 7 s.", "HSE06+SOC single point with band energies, 2 runs (12 atoms, 32 k-points, light settings): 81 s (bands at 16 k-points) and 2.1 min (bands at 20 k-points) on 16 vCPUs (AMD EPYC).", "BoltzTraP2, band interpolation and Boltzmann transport (12 atoms, 28 bands, 137 irreducible k-points): 17 s on 4 vCPUs (AMD EPYC).", "BoltzTraP2, band interpolation and search for valleys (12 atoms, 28 bands, 137 irreducible k-points): 4 s on 4 vCPUs (AMD EPYC).", "Together these used 72 vCPU-minutes."]}}